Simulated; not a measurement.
{"formula": "La2Pt2O7", "space_group": "Fd-3m", "property": "band gap", "method": {"name": "HSE06, without phonons or spin–orbit coupling, but for the values that name the coupling", "program": "dft", "known_error": "We have no test on such crystals, and in our tests on nine compounds of Pd, Pt or Ir without moments, none an oxide, fluoride or chloride, HSE06 missed the measured gap by 0.3 eV on average, either way."}, "notes": ["If this gap lies between the filled and the empty d levels of Pt, excitations within that shell can absorb light far below it.", "The change that spin–orbit coupling makes to the gap is from HSE06 made self-consistent with it."], "values": {"band_gap_eV": 2.5, "gap_type": "indirect", "valence_top_at": "X", "conduction_bottom_at": "Γ", "least_direct_gap_eV": 2.92, "least_direct_gap_at": "Γ", "band_gap_with_spin_orbit_eV": 2.44, "least_direct_gap_with_spin_orbit_eV": 2.6}, "structure": {"origin_choice": 2, "cell": {"a": 10.541}, "sites": [["La", "16c", 0, 0, 0], ["Pt", "16d", 0.5, 0.5, 0.5], ["O", "8a", 0.125, 0.125, 0.125], ["O", "48f", 0.4188, 0.125, 0.125]], "relaxed_in": "r²SCAN", "starting_structure": "a calculated one from the Materials Project"}, "ground_state": {"method": "r²SCAN", "program": "dft", "energy_above_hull_meV_per_atom": 1, "band_gap_eV": 1.25, "band_gap_with_spin_orbit_eV": 1.19, "magnetic_order": "none"}, "run_times": {"this_property": ["HSE06 single point, 2 runs (22 atoms): 12 s (16 k-points) and 26 s (4×4×4 k-mesh) on 16 vCPUs (AMD EPYC).", "HSE06+SOC single point (22 atoms, 16 k-points): 69 s on 16 vCPUs (AMD EPYC).", "Together these used 29 vCPU-minutes."]}}